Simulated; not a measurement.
{"formula": "CsCoNpSe3", "space_group": "Cmcm", "property": "relaxed structure and formation energy", "method": {"name": "r²SCAN+rVV10", "program": "dft", "known_error": "On compounds of Pa to Cm in our tests, with or without rVV10, it missed over 50 measured formation enthalpies by 0.07 to 0.08 eV per atom and 147 volumes by 2.2% on average."}, "notes": ["A learned potential took the relaxation's first steps, and DFT finished it. No distortion of lower symmetry was looked for, except any that an order of spins or orbitals brings, so the crystal may be unstable against one.", "The values with spin–orbit coupling rest on a further run, with no atom moved and the spins started along c. All the others leave it out. With Pa to Cm we haven't tested the coupling's effect on the formation energy against measurement, and it can differ much between functionals and between programs.", "The hull is built from a list of measured and predicted phases of these elements, in the same method. Most of those were relaxed by a learned potential and then loosely by DFT, which in a few left the potential's cell as it was.", "In our tests the cohesive energies of 22 transition metals missed by 0.4 eV per atom on average, and a compound carries its elements' errors in proportion.", "In our tests the cohesive energies of Th to Cm missed by up to 1 eV per atom.", "A label such as Se1 counts that element's sites, in the structure's order.", "Our list of phases has no other structure of this formula, so none was compared.", "A partly filled 5f shell has several states in r²SCAN, and a calculation can end in one that is up to 0.1 eV per atom above the lowest, with another gap and another ranking of the magnetic orders.", "The moments on neptunium are the spins alone, without the orbital moment, which opposes the spin and is usually as large or larger. The real moments on neptunium, and their order, may be quite different, or they may vanish.", "Neptunium has no stable isotope, so this crystal is radioactive.", "r²SCAN+rVV10 can choose the wrong magnetic order, or give one to a crystal that really has none."], "caution": "Some of these results are doubtful; see the notes after them.", "structure": {"cell": {"a": 4.096, "b": 15.846, "c": 10.756}, "sites": [["Cs", "4c", 0, 0.2629, 0.25], ["Co", "4c", 0, 0.5395, 0.25], ["Np", "4a", 0, 0, 0], ["Se", "4c", 0, 0.947, 0.25], ["Se", "8f", 0, 0.3802, 0.5604]], "relaxed_in": "r²SCAN+rVV10", "before_relaxation": {"source": "a calculated one from the Open Quantum Materials Database", "space_group": "Cmcm", "cell": {"a": 4.041, "b": 16.212, "c": 10.488}, "sites": [["Cs", "4c", 0, 0.2576, 0.25], ["Co", "4c", 0, 0.5261, 0.25], ["Np", "4a", 0, 0, 0], ["Se", "4c", 0, 0.9409, 0.25], ["Se", "8f", 0, 0.3863, 0.5654]]}}, "values": {"formation_energy_eV_per_atom": -1.325, "energy_above_hull_meV_per_atom": 0, "cohesive_energy_eV_per_atom": 4.46, "band_gap_eV": 0.44, "gap_is_direct": true, "least_direct_gap_eV": 0.44, "density_g_per_cm3": 6.34, "volume_Å3_per_atom": 29.09, "magnetic_order": "antiferromagnetic", "kind_of_order_is_decided_in_this_method": true, "net_moment_μB_per_formula_unit": 0.0, "formation_energy_with_spin_orbit_eV_per_atom": -1.311, "band_gap_with_spin_orbit_eV": 0.54, "dimensions_of_bonding": 3, "is_polar": false, "nearest_neighbours_Å": {"Co–Se": 2.4, "Np–Se": 2.82, "Cs–Se": 3.56}, "neighbours": {"Cs": "8 Se (2 at 3.56, 4 at 3.67 and 2 at 3.82 Å)", "Co": "4 Se (2 at 2.40 and 2 at 2.52 Å) [CoSe₄ tetrahedron, angles 108 to 116°]", "Np": "6 Se (2 at 2.82 and 4 at 2.87 Å) [NpSe₆ octahedron]", "Se1": "2 Co at 2.52 Å (109° apart), 2 Np at 2.82 Å and 2 Cs at 3.56 Å", "Se2": "1 Co at 2.40 Å, 2 Np at 2.87 Å and 3 Cs (2 at 3.67 and 1 at 3.82 Å)"}, "shortest_distances_of_other_pairs_Å": {"Co–Np": 3.44}, "lowest_mixture_of_other_formulas": [{"formula": "CsNpSe2", "space_group": "P6_3/mmc", "share_of_atoms": 0.667, "formation_energy_eV_per_atom": -1.803, "structure_is_from": "Alexandria"}, {"formula": "Co3Se4", "space_group": "Fd-3m", "share_of_atoms": 0.292, "formation_energy_eV_per_atom": -0.346, "structure_is_from": "the Materials Project"}, {"formula": "Co", "share_of_atoms": 0.042}], "energy_above_that_mixture_meV_per_atom": -22}, "notes_on_the_results": {"notes": ["Through its 4 Se, Co shares edges with 4 Np, and corners with 2 Co (Co–Se–Co 109°). Through its 6 Se, Np shares edges with 4 Co and 2 Np, and corners with 2 Np (Np–Se–Np 145°). That count leaves out Cs.", "The formation energy is relative to bcc Cs, ferromagnetic fcc Co (lower in r²SCAN+rVV10 than its usual form), α-Np and trigonal Se.", "In its magnetic order, a distortion strains the crystal by up to 0.5% and shifts atoms by up to 0.02 Å, which is averaged out in the structure that is given. Before that averaging, Np has 6 Se (2 at 2.82, 2 at 2.85 and 2 at 2.89 Å).", "Its gap is called direct or indirect in the zone of the magnetic cell, which is twice as large as the crystal's primitive cell and folds its bands. r²SCAN puts the filled 5f levels of neptunium too high and the empty ones too low, so the real gap may be much wider than r²SCAN's.", "Spin–orbit coupling changes the gap by at most a third, and on average narrows the direct gaps by under a third of the least one, so the bands are taken not to be inverted by it. Its band edges weren't searched for again with spin–orbit coupling, so its gap with that may be too wide."]}, "run_times": {"relaxation_and_ground_state": ["The learned potential PET-OMat, first guess at the structure, which DFT may not use (12 atoms): 8 s on 4 vCPUs (Intel Xeon).", "r²SCAN+rVV10 single point (12 atoms, 48 k-points, spin-polarised): 2.4 min on 4 vCPUs (AMD EPYC).", "r²SCAN+rVV10 single point, 18 runs (spin-polarised): from 29 s (12 atoms, 144 k-points, light settings) to 14 min (24 atoms, 72 k-points, light settings) on 16 vCPUs, summing to 76 min.", "r²SCAN+rVV10 relaxation, 6 runs (spin-polarised): from 3.6 min (12 atoms, 288 k-points, 4 steps) to 11 min (24 atoms, 36 k-points, 6 steps) on 16 vCPUs (AMD EPYC), summing to 39 min.", "r²SCAN+rVV10 relaxation (24 atoms, 60 k-points, spin-polarised, 6 steps): 20 min on 32 vCPUs (AMD EPYC).", "r²SCAN+rVV10 relaxation, with its SCF unconverged (24 atoms, 60 k-points, spin-polarised): 4.8 min on 16 vCPUs (AMD EPYC).", "r²SCAN+rVV10 single point with band energies, 4 runs (24 atoms, spin-polarised): from 5.1 min (3×3×3 k-mesh, bands at 13 k-points) to 18 min (72 k-points, bands at 139 k-points) on 16 vCPUs (AMD EPYC), summing to 44 min.", "r²SCAN+rVV10+SOC single point with band energies (24 atoms, 3×3×3 k-mesh, bands at 13 k-points): 52 min on 16 vCPUs (Intel Xeon).", "Together these used 68 vCPU-hours."]}}